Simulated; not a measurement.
{"formula": "MgNiCo3O8", "space_group": "R-3m", "property": "effective masses", "method": {"name": "r²SCAN+U without spin–orbit coupling or phonons, as the bare bands' conductivity masses, averaged over each edge's carriers at 300 K", "program": "The DFT code and BoltzTraP2 26.3.1", "known_error": "We have no test on magnets, whose masses depend strongly on the functional and the U."}, "notes": ["A carrier's mass is the harmonic mean over directions.", "The distance to the next band is the least at one k-point, among the states within 0.1 eV of the edge.", "A density-of-states mass is that of one band with both spins which would hold as many carriers.", "The moments are held in their order, which a real crystal may have lost at 300 K. Another order, even of nearly the same energy, can halve or double a heavy mass.", "These masses can depend strongly on the U, and with the same U two codes differed by a quarter in one of our tests. Real carriers in such a crystal may hop as small polarons, which are left out.", "Coordinates of k are in the reciprocal axes of the conventional cell.", "The remaining notes are on the crystal's structure and ground state.", "In our tests on oxides, the gap in r²SCAN with a U missed measured ones by 0.5 eV on average, and was about as often too wide as too narrow.", "r²SCAN+U can choose the wrong magnetic order, or give one to a crystal that really has none."], "caution": "Some of these results are doubtful; see the notes after them.", "values": {"electron_mass_mₑ": 1.4, "electron_masses_by_direction_mₑ": {"in the ab plane": 1.4, "along c": 1.6}, "electron_density_of_states_mass_mₑ": 1.6, "effective_density_of_conduction_states_at_300_K_per_cm3": 5.2e+19, "conduction_bottom_at": "zone-boundary point k = (0, 0.5, 1)", "distance_to_the_next_conduction_band_of_its_spin_eV": 0.17, "distance_to_the_conduction_bottom_of_the_other_spin_eV": 0.14, "hole_mass_mₑ": 2.9, "hole_masses_by_direction_mₑ": {"in the ab plane": 4.6, "along c": 1.7}, "hole_density_of_states_mass_mₑ": 4.3, "effective_density_of_valence_states_at_300_K_per_cm3": 2.3e+20, "valence_top_at": "zone-boundary point k = (0.5, 0, 0.5)", "distance_to_the_next_valence_band_of_its_spin_eV": 0.29, "distance_to_the_valence_top_of_the_other_spin_eV": 0.29}, "structure": {"cell": {"a": 5.721, "c": 14.295}, "sites": [["Mg", "3a", 0, 0, 0], ["Ni", "3b", 0, 0, 0.5], ["Co", "9e", 0.5, 0, 0], ["O", "6c", 0, 0, 0.2665], ["O", "18h", 0.1535, 0.8465, 0.5978]], "relaxed_in": "r²SCAN+U (U = 2.4 eV on Ni and 2.3 eV on Co)", "starting_structure": "a calculated one from the Materials Project"}, "ground_state": {"method": "r²SCAN+U", "program": "dft", "energy_above_hull_meV_per_atom": 111, "magnetic_order": "ferrimagnetic"}, "notes_on_the_results": {"notes": ["The gap of these bands, 1.32 eV, is well under HSE06's, 2.37, but HSE06 can overstate the gaps of such compounds, so either may be the nearer.", "The remaining notes are on the crystal's structure and ground state.", "Another structure of this formula, one from the Materials Project in space group R3m, lies 31 meV per atom below the crystal."]}, "run_times": {"this_property": ["r²SCAN+U single point with band energies, 5 runs (13 atoms, 400 k-points, spin-polarised): from 12 s (bands at 44 k-points) to 30 s (bands at 320 k-points) on 16 vCPUs (AMD EPYC), summing to 1.9 min.", "BoltzTraP2, band interpolation and Boltzmann transport (13 atoms, 8 bands, 535 irreducible k-points): 12 s on 4 vCPUs (AMD EPYC).", "Together these used 32 vCPU-minutes."]}}